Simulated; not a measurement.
{"material": "amorphous SiO₂/largely crystalline HfO₂ with an oxide layer of 75% Y and 25% Nb", "family": "dipole layers between amorphous silica and largely crystalline hafnia", "design": {"dopant": "Nb", "codopant": "Y", "share": 75}, "added_cations_1e14_per_cm2": {"Nb": 1.81, "Y": 5.44}, "method": "Learned potentials made this structure. NEP89 quenched the two films, and PET-MAD relaxed them, and then, with every mass set to 25 u, melted the middle of the stack at 5000 K, held it at 3200 K for 4.5 ps, cooled it to 1400 K in 9 ps and then to 100 K, and relaxed it. r²SCAN at 500 eV (PAW, Γ point, dipole correction) then relaxed it for up to 12 steps, towards 0.12 eV/Å. Atoms tagged 0 stayed where the potentials put them, and those tagged 2 moved as one body. The undoped stacks' and crystalline oxides' values were calculated beforehand in the DFT code, with the same PAW files. A threshold shift is the vacuum step of a blank, which is the same stack with a layer of HfO₂, less this stack's.", "check_against_measurements": "This method missed its check: for six elements, differences between mean shifts were 0.32 V off, where 0.25 was allowed and predicting no change gives 0.44. That supports a large change's direction, and not its size. The other quantities are unchecked. No measured shift was compared for Nb. Measured with Y alone, in other stacks: −0.14 V for 0.1 nm of its oxide, and −0.22 V for 0.7 nm (Zheng et al., IEEE Transactions on Electron Devices, 2022).", "limits": "There is no silicon channel, gate metal or fixed charge, and the layer was put at the interface by hand. The potentials have no explicit long-range electrostatics. PET-MAD's energies favour large dipoles more than r²SCAN's do, so it probably exaggerates differences between layers. The slab's free faces can set its gap. The melt's height is fixed by an assumed volume for each oxide, which the added thickness mostly repeats.", "note": "This is one small glass. Its step scatters from glass to glass by 0.6 to 1.2 V, depending on the layer, so only the mean of many is a prediction. A state's shares are as the DFT code divides it among the atoms, and another division would give other shares.", "zero_of_the_shifts": "The blank only adds HfO₂ to HfO₂, which should shift nothing, yet its vacuum step lies 0.26 ± 0.05 V from that of the stack with no layer, for an unknown cause. So the zero of these shifts is unsure by about that much, and those from the blank were mostly more negative than the measured ones.", "threshold_shift_of_all_cells_V": {"mean": -0.374, "standard_error": 0.071, "cells": 128, "mean_from_the_stack_with_no_layer": -0.109}, "r2SCAN": {"vacuum_step_hafnia_less_silica_eV": 1.037, "slab_gap_eV": 1.07, "highest_filled_state_shares": {"O": 0.95, "Si": 0.0, "Hf": 0.03, "Y": 0.01, "Nb": 0.0}, "lowest_empty_state_shares": {"O": 0.31, "Si": 0.06, "Hf": 0.0, "Y": 0.0, "Nb": 0.63}, "threshold_shift_V": -2.596, "largest_force_left_eV_per_angstrom": 0.067, "dopants": {"Nb": {"effective_coordination_number": 5.19, "oxygen_bond_angstrom": 1.956, "share_of_its_oxygens_on_Si": 0.45, "share_of_its_oxygens_on_Hf": 0.45}, "Y": {"effective_coordination_number": 5.03, "oxygen_bond_angstrom": 2.247, "share_of_its_oxygens_on_Si": 0.48, "share_of_its_oxygens_on_Hf": 0.56}}, "Si_O_Si_bridges": 38, "oxygens_on_one_Si": 19, "O_O_bonds": 0}, "structure_from_the_learned_potentials": {"cell_angstrom": [10.5, 10.5, 29.0], "elements": "O O Si O O O O Si Si O O Si O O O Si O O Si Si Si O O Si O O O Si O O Si Si O O O O O Si Si O O O Si Si O O Si O O Si O O O O O O O O O Si O Si Si O O O O Si Si O O Si O Hf O Hf O Hf Hf O O Hf Hf O O O O Hf O O O O O O O Hf O Hf O Hf O Hf O O Hf O O Hf O O O Hf O Hf O O O O O Hf O O O Hf O O O O Hf Hf O Hf Hf Hf O O O Hf O O O O O Hf Y Nb O Y Y O O O O O O O O O Y O O O O Y Nb Y", "tags": "0111010001010011100100100000110011000100101011101110101000011010111101111122111211212222112221121111121221112222222211111211121212211212222112221111111111111111111111", "positions_angstrom": [[2.293, 9.936, 7.008], [7.75, 0.529, 9.848], [5.313, 8.974, 14.22], [2.533, 5.478, 10.558], [10.026, 10.475, 7.214], [8.192, 7.994, 8.85], [7.614, 9.796, 5.905], [3.198, 8.731, 6.414], [0.568, 2.601, 8.482], [6.16, 2.533, 11.423], [9.346, 1.275, 5.117], [4.522, 10.449, 11.841], [1.461, 1.271, 8.489], [9.196, 4.045, 5.248], [6.678, 8.453, 14.873], [7.593, 6.52, 8.86], [8.046, 5.21, 12.628], [6.15, 9.936, 8.06], [1.002, 10.329, 7.908], [1.347, 3.586, 14.218], [3.392, 6.002, 7.29], [3.493, 7.612, 7.567], [0.792, 2.09, 14.037], [0.441, 7.893, 5.614], [5.853, 1.203, 6.099], [0.282, 7.858, 7.255], [1.754, 5.787, 7.357], [6.083, 5.442, 6.556], [0.193, 6.893, 9.566], [5.101, 0.118, 10.331], [0.398, 6.431, 8.066], [9.341, 2.633, 6.037], [9.134, 7.56, 11.482], [3.738, 3.167, 10.445], [2.081, 8.043, 5.342], [0.166, 2.857, 6.94], [4.703, 9.292, 5.932], [2.954, 4.25, 9.578], [6.062, 10.117, 6.444], [10.09, 9.16, 5.033], [9.67, 9.458, 15.249], [6.029, 2.026, 8.56], [5.468, 0.536, 18.157], [9.2, 10.286, 5.808], [3.242, 9.42, 11.858], [1.474, 3.77, 9.077], [2.748, 8.387, 13.025], [9.614, 5.577, 7.47], [0.746, 9.39, 9.22], [4.652, 2.871, 11.795], [9.81, 2.186, 9.466], [6.267, 6.156, 7.999], [4.645, 4.05, 12.902], [4.55, 5.86, 6.089], [4.027, 1.415, 12.433], [10.116, 6.56, 5.102], [7.469, 5.895, 5.783], [5.995, 3.833, 6.56], [8.076, 2.392, 7.017], [6.23, 0.568, 9.273], [4.154, 7.738, 13.733], [9.087, 5.544, 5.893], [9.038, 1.247, 10.57], [3.85, 4.76, 8.26], [1.951, 7.066, 12.448], [7.548, 6.393, 16.536], [5.64, 9.74, 12.783], [1.522, 5.641, 11.817], [6.465, 2.39, 7.042], [8.079, 5.618, 10.048], [10.459, 5.349, 11.538], [8.924, 5.885, 11.54], [8.396, 1.902, 19.427], [9.258, 0.403, 18.661], [4.673, 0.64, 21.958], [8.165, 1.902, 23.537], [0.628, 1.378, 18.846], [1.059, 8.2, 19.935], [2.967, 5.552, 18.149], [6.411, 3.053, 23.966], [8.438, 8.863, 18.1], [7.42, 2.084, 16.104], [9.911, 4.487, 22.434], [2.652, 6.977, 19.532], [4.672, 5.89, 21.952], [9.918, 0.611, 23.911], [1.161, 0.645, 21.953], [4.667, 7.149, 23.534], [9.529, 4.09, 17.717], [2.953, 1.782, 19.775], [9.92, 8.302, 23.964], [8.168, 8.618, 22.151], [4.67, 8.616, 22.145], [6.414, 8.623, 20.296], [4.556, 9.657, 18.431], [4.666, 1.902, 23.537], [6.395, 4.013, 20.366], [4.517, 8.185, 19.832], [9.313, 1.284, 16.848], [8.254, 3.87, 19.424], [2.708, 3.479, 15.119], [1.162, 1.902, 23.536], [8.094, 3.831, 15.178], [1.162, 3.369, 22.144], [1.164, 7.153, 23.531], [2.939, 4.263, 20.367], [7.556, 6.005, 19.07], [9.171, 5.147, 16.14], [6.421, 0.611, 23.908], [4.665, 3.364, 22.142], [2.914, 5.86, 23.896], [9.918, 9.739, 22.437], [8.161, 5.895, 21.954], [2.913, 4.483, 22.432], [8.162, 3.368, 22.146], [1.156, 5.893, 21.951], [5.782, 2.331, 15.039], [1.653, 3.971, 18.156], [10.095, 6.95, 19.734], [8.273, 8.338, 16.123], [2.859, 9.439, 20.315], [2.915, 8.3, 23.962], [4.518, 4.222, 18.262], [4.679, 3.015, 19.889], [2.518, 6.444, 16.418], [6.416, 5.86, 23.91], [9.863, 9.545, 20.257], [6.415, 8.301, 23.967], [2.578, 0.326, 18.405], [6.42, 9.735, 22.44], [8.173, 0.644, 21.955], [1.313, 3.073, 19.928], [8.26, 7.707, 19.835], [6.414, 4.486, 22.436], [4.932, 6.736, 18.443], [9.912, 3.054, 23.964], [2.915, 0.61, 23.904], [8.166, 7.15, 23.538], [2.914, 3.051, 23.962], [5.717, 1.355, 19.511], [10.043, 4.044, 20.358], [1.167, 8.619, 22.14], [9.911, 5.861, 23.906], [2.918, 9.735, 22.437], [9.853, 0.477, 13.663], [9.706, 8.616, 10.018], [6.996, 3.714, 17.653], [7.32, 3.126, 13.169], [3.825, 5.376, 14.473], [9.734, 10.254, 11.084], [0.308, 4.359, 15.185], [1.744, 9.082, 14.044], [4.406, 9.909, 15.116], [1.864, 4.547, 12.989], [5.25, 5.403, 15.965], [1.952, 0.79, 16.551], [1.285, 9.135, 18.143], [8.936, 1.981, 11.967], [1.154, 8.361, 16.023], [4.249, 1.345, 17.421], [6.809, 0.429, 17.28], [9.909, 7.057, 15.99], [8.104, 1.309, 14.388], [0.587, 2.52, 16.76], [6.134, 5.432, 17.57], [3.827, 1.459, 15.239]]}, "structure_after_r2SCAN": {"cell_angstrom": [10.5, 10.5, 29.0], "elements": "O O Si O O O O Si Si O O Si O O O Si O O Si Si Si O O Si O O O Si O O Si Si O O O O O Si Si O O O Si Si O O Si O O Si O O O O O O O O O Si O Si Si O O O O Si Si O O Si O Hf O Hf O Hf Hf O O Hf Hf O O O O Hf O O O O O O O Hf O Hf O Hf O Hf O O Hf O O Hf O O O Hf O Hf O O O O O Hf O O O Hf O O O O Hf Hf O Hf Hf Hf O O O Hf O O O O O Hf Y Nb O Y Y O O O O O O O O O Y O O O O Y Nb Y", "tags": "0111010001010011100100100000110011000100101011101110101000011010111101111122111211212222112221121111121221112222222211111211121212211212222112221111111111111111111111", "positions_angstrom": [[2.293, 9.936, 7.008], [7.764, 0.499, 9.821], [5.301, 8.979, 14.1], [2.514, 5.557, 10.451], [10.026, 10.475, 7.214], [8.173, 8.018, 8.852], [7.614, 9.796, 5.905], [3.198, 8.731, 6.414], [0.568, 2.601, 8.482], [6.147, 2.5, 11.29], [9.346, 1.275, 5.117], [4.502, 10.467, 11.776], [1.461, 1.271, 8.489], [9.196, 4.045, 5.248], [6.651, 8.434, 14.746], [7.557, 6.555, 8.893], [8.017, 5.285, 12.624], [6.15, 9.936, 8.06], [1.002, 10.329, 7.908], [1.396, 3.674, 14.063], [3.392, 6.002, 7.29], [3.493, 7.612, 7.567], [0.836, 2.19, 13.857], [0.441, 7.893, 5.614], [5.853, 1.203, 6.099], [0.282, 7.858, 7.255], [1.754, 5.787, 7.357], [6.083, 5.442, 6.556], [0.164, 6.912, 9.551], [5.054, 0.128, 10.26], [0.398, 6.431, 8.066], [9.341, 2.633, 6.037], [9.128, 7.586, 11.466], [3.687, 3.174, 10.422], [2.081, 8.043, 5.342], [0.166, 2.857, 6.94], [4.703, 9.292, 5.932], [2.932, 4.27, 9.563], [6.062, 10.117, 6.444], [10.09, 9.16, 5.033], [9.679, 9.428, 15.133], [6.029, 2.026, 8.56], [5.545, 0.569, 17.984], [9.2, 10.286, 5.808], [3.207, 9.473, 11.756], [1.456, 3.784, 9.059], [2.713, 8.444, 12.922], [9.614, 5.577, 7.47], [0.748, 9.378, 9.199], [4.666, 2.879, 11.724], [9.79, 2.181, 9.416], [6.267, 6.156, 7.999], [4.716, 4.07, 12.802], [4.55, 5.86, 6.089], [4.038, 1.434, 12.383], [10.116, 6.56, 5.102], [7.469, 5.895, 5.783], [5.995, 3.833, 6.56], [8.076, 2.392, 7.017], [6.231, 0.577, 9.275], [4.113, 7.763, 13.595], [9.087, 5.544, 5.893], [9.03, 1.269, 10.555], [3.85, 4.76, 8.26], [1.861, 7.192, 12.276], [7.583, 6.384, 16.362], [5.64, 9.719, 12.651], [1.51, 5.725, 11.722], [6.465, 2.39, 7.042], [8.071, 5.63, 10.044], [10.447, 5.358, 11.497], [8.921, 5.909, 11.532], [8.504, 1.887, 19.143], [9.41, 0.403, 18.386], [4.732, 0.918, 21.717], [8.224, 2.18, 23.296], [0.72, 1.496, 18.622], [1.111, 8.348, 19.776], [3.038, 5.616, 18.037], [6.47, 3.331, 23.725], [8.507, 8.878, 17.923], [7.484, 2.092, 15.973], [9.97, 4.766, 22.194], [2.684, 7.138, 19.305], [4.731, 6.168, 21.712], [9.977, 0.89, 23.67], [1.221, 0.924, 21.713], [4.726, 7.428, 23.294], [9.579, 4.086, 17.537], [3.019, 1.918, 19.561], [9.98, 8.581, 23.723], [8.227, 8.896, 21.91], [4.729, 8.895, 21.905], [6.471, 8.683, 20.086], [4.639, 9.697, 18.245], [4.725, 2.18, 23.296], [6.452, 4.148, 20.122], [4.565, 8.267, 19.675], [9.446, 1.317, 16.541], [8.33, 3.838, 19.24], [2.74, 3.539, 14.985], [1.222, 2.181, 23.295], [8.217, 3.78, 15.005], [1.221, 3.648, 21.904], [1.223, 7.431, 23.29], [2.997, 4.435, 20.13], [7.66, 6.04, 18.848], [9.194, 5.16, 15.984], [6.481, 0.89, 23.668], [4.724, 3.642, 21.902], [2.974, 6.138, 23.656], [9.977, 10.018, 22.197], [8.22, 6.174, 21.713], [2.973, 4.761, 22.191], [8.222, 3.647, 21.906], [1.216, 6.171, 21.71], [5.831, 2.426, 14.912], [1.698, 4.079, 17.976], [10.149, 7.104, 19.614], [8.284, 8.308, 15.988], [2.912, 9.607, 20.088], [2.974, 8.578, 23.722], [4.563, 4.239, 18.073], [4.749, 3.082, 19.736], [2.596, 6.479, 16.264], [6.475, 6.138, 23.669], [9.973, 9.748, 20.051], [6.474, 8.58, 23.727], [2.644, 0.432, 18.22], [6.48, 10.014, 22.199], [8.232, 0.923, 21.715], [1.368, 3.185, 19.744], [8.282, 7.72, 19.677], [6.473, 4.765, 22.196], [4.997, 6.743, 18.365], [9.972, 3.332, 23.723], [2.974, 0.889, 23.664], [8.226, 7.428, 23.298], [2.973, 3.33, 23.721], [5.796, 1.431, 19.314], [10.096, 4.174, 20.136], [1.226, 8.898, 21.9], [9.971, 6.14, 23.666], [2.977, 10.014, 22.196], [9.868, 0.552, 13.721], [9.688, 8.658, 10.025], [7.048, 3.714, 17.475], [7.272, 3.152, 13.099], [3.876, 5.439, 14.429], [9.751, 10.286, 11.057], [0.365, 4.47, 15.004], [1.726, 9.142, 13.944], [4.394, 9.946, 14.955], [1.949, 4.643, 12.854], [5.33, 5.472, 15.845], [2.034, 0.895, 16.358], [1.267, 9.279, 17.952], [8.936, 2.055, 11.905], [1.171, 8.358, 15.906], [4.337, 1.38, 17.243], [6.885, 0.432, 17.109], [9.949, 7.06, 15.867], [8.008, 1.265, 14.22], [0.689, 2.628, 16.578], [6.184, 5.434, 17.482], [3.88, 1.523, 15.087]]}, "run_times": ["melt and quench of 2 cells with the learned potential PET-MAD, 64 runs (166 atoms): 2,129 to 5,341 s each on 4 vCPUs (AMD EPYC, Intel Xeon).", "r²SCAN relaxation, 128 runs (166 atoms): 112 to 781 s each on 16 vCPUs (AMD EPYC, Intel Xeon).", "HSE06 single point, 4 runs (166 atoms): 390 to 720 s each on 16 vCPUs (AMD EPYC, Intel Xeon)."]}